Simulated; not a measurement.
{"series": "Exchange of I in MI3 with HF, in the gas", "what_changes": "the central atom, M", "about": "These values are gathered from the members' own records, and the series may have further members that aren't given here. A pair of members is compared in the methods that have both. The methods disagree on it if two put it in opposite orders, each by more than any stated margin, and it's otherwise too close to tell if one is within that margin. Signs are counted likewise. A percentage is null where the mean size is within the margin. Agreement between methods doesn't show that they're right.", "quantities": [{"quantity": "the reaction's enthalpy at 298 K, in kJ/mol", "methods_and_checks": ["Single points, in Gaussian bases, on PBE0-D3(BJ) structures, with shared vibrational and spin–orbit terms. CCSD(T) is in a triple-zeta basis, with MP2's correction to quadruple zeta. A member may never have been made. The check that follows covers only the members that are marked as within it. On 30 measured exchange enthalpies (nearly all the mean, per ligand, of replacing all of a centre's halides, methyls or hydrides with HF or water), ωB97M-V is off by a mean of 5 kJ/mol (11%), and passes the marks that were set beforehand."], "members": [{"member": "AlI3", "note": "It's within the check.", "ωB97M-V": -33.8, "PBE0-D3(BJ)": -19.8, "r²SCAN-D4": -34.9, "ωB97M(2)": -29.1, "CCSD(T)": -32.6}, {"member": "GaI3", "note": "It's within the check.", "ωB97M-V": 42.5, "PBE0-D3(BJ)": 53.9, "r²SCAN-D4": 40.2, "ωB97M(2)": 46.4, "CCSD(T)": 50.1}, {"member": "InI3", "ωB97M-V": 79.5, "PBE0-D3(BJ)": 90.4, "r²SCAN-D4": 76.0, "ωB97M(2)": 84.5, "CCSD(T)": 88.7}, {"member": "SbI3", "ωB97M-V": 34.0, "PBE0-D3(BJ)": 50.5, "r²SCAN-D4": 33.6, "ωB97M(2)": 39.6, "CCSD(T)": 46.5}], "agreement": {"margin": 4.0, "all methods": {"on_each_member's_sign": {"agree": 4, "disagree": 0}, "on_each_pair's_order": {"agree": 5, "disagree": 0, "too_close_to_tell": 1}}, "PBE0-D3(BJ) against ωB97M-V": {"on_each_member's_sign": {"agree": 4, "disagree": 0}, "on_each_pair's_order": {"agree": 5, "disagree": 0, "too_close_to_tell": 1}, "mean_difference": 13.2, "mean_absolute_difference_as_percent_of_the_mean_size": 27.8, "mean_absolute_difference_in_changes_between_members_as_percent_of_their_mean_size": 5.6}, "r²SCAN-D4 against ωB97M-V": {"on_each_member's_sign": {"agree": 4, "disagree": 0}, "on_each_pair's_order": {"agree": 6, "disagree": 0}, "mean_difference": -1.82, "mean_absolute_difference_as_percent_of_the_mean_size": 3.8, "mean_absolute_difference_in_changes_between_members_as_percent_of_their_mean_size": 3.0}, "ωB97M(2) against ωB97M-V": {"on_each_member's_sign": {"agree": 4, "disagree": 0}, "on_each_pair's_order": {"agree": 6, "disagree": 0}, "mean_difference": 4.8, "mean_absolute_difference_as_percent_of_the_mean_size": 10.1, "mean_absolute_difference_in_changes_between_members_as_percent_of_their_mean_size": 1.5}, "CCSD(T) against ωB97M-V": {"on_each_member's_sign": {"agree": 4, "disagree": 0}, "on_each_pair's_order": {"agree": 5, "disagree": 0, "too_close_to_tell": 1}, "mean_difference": 7.62, "mean_absolute_difference_as_percent_of_the_mean_size": 16.1, "mean_absolute_difference_in_changes_between_members_as_percent_of_their_mean_size": 10.2}}}, {"quantity": "the saddle point's enthalpy over the separate reactants at 298 K, in kJ/mol", "methods_and_checks": ["Single points, in Gaussian bases, on PBE0-D3(BJ) structures, with shared vibrational and spin–orbit terms. CCSD(T) is in a triple-zeta basis, with MP2's correction to quadruple zeta. A member may never have been made. The check that follows covers only the members that are marked as within it. A check on 9 measured activation energies (of β-hydride elimination from alkyls of B, Al and Ga, and of the decay of SiH4, Si2H6 and GeH4) missed its marks, as only 5 gave a saddle in PBE0. With ωB97M-V added for such saddles, 9 of the same cases give one, and ωB97M-V is off by a mean of 10 kJ/mol (6.3%), and most on Si2H6, whose saddle lies under its products. Its changes between like molecules are 83% off, and too few are clear for a verdict. Any complex of the two reactants isn't calculated here. Where a Lewis acid meets a base such as NH3 or H2O, the barrier from their complex can be higher by 100 kJ/mol or more."], "members": [{"member": "AlI3", "note": "The saddle lies below the separate reactants, which first bind to each other.", "ωB97M-V": -29.4, "PBE0-D3(BJ)": -31.4, "r²SCAN-D4": -45.3, "ωB97M(2)": -22.8, "CCSD(T)": -23.9}, {"member": "GaI3", "note": "In enthalpy the saddle lies below the separate products, so parting those takes more than this barrier.", "ωB97M-V": 34.5, "PBE0-D3(BJ)": 33.8, "r²SCAN-D4": 18.8, "ωB97M(2)": 38.1, "CCSD(T)": 41.7}, {"member": "InI3", "note": "PBE0-D3(BJ) gave no saddle here that could be followed down to both sides, so for this barrier the structures and vibrations of the saddle and the reactants are ωB97M-V's. In enthalpy the saddle lies below the separate products, so parting those takes more than this barrier.", "ωB97M-V": 44.7, "PBE0-D3(BJ)": 47.2, "r²SCAN-D4": 30.1, "ωB97M(2)": 48.5, "CCSD(T)": 52.8}, {"member": "SbI3", "ωB97M-V": 68.7, "PBE0-D3(BJ)": 65.7, "r²SCAN-D4": 49.1, "ωB97M(2)": 73.9, "CCSD(T)": 80.6}], "agreement": {"margin": 4.0, "all methods": {"on_each_member's_sign": {"agree": 4, "disagree": 0}, "on_each_pair's_order": {"agree": 6, "disagree": 0}}, "PBE0-D3(BJ) against ωB97M-V": {"on_each_member's_sign": {"agree": 4, "disagree": 0}, "on_each_pair's_order": {"agree": 6, "disagree": 0}, "mean_difference": -0.8, "mean_absolute_difference_as_percent_of_the_mean_size": 4.6, "mean_absolute_difference_in_changes_between_members_as_percent_of_their_mean_size": 5.8}, "r²SCAN-D4 against ωB97M-V": {"on_each_member's_sign": {"agree": 4, "disagree": 0}, "on_each_pair's_order": {"agree": 6, "disagree": 0}, "mean_difference": -16.4, "mean_absolute_difference_as_percent_of_the_mean_size": 37.1, "mean_absolute_difference_in_changes_between_members_as_percent_of_their_mean_size": 5.0}, "ωB97M(2) against ωB97M-V": {"on_each_member's_sign": {"agree": 4, "disagree": 0}, "on_each_pair's_order": {"agree": 6, "disagree": 0}, "mean_difference": 4.8, "mean_absolute_difference_as_percent_of_the_mean_size": 10.8, "mean_absolute_difference_in_changes_between_members_as_percent_of_their_mean_size": 3.4}, "CCSD(T) against ωB97M-V": {"on_each_member's_sign": {"agree": 4, "disagree": 0}, "on_each_pair's_order": {"agree": 6, "disagree": 0}, "mean_difference": 8.17, "mean_absolute_difference_as_percent_of_the_mean_size": 18.4, "mean_absolute_difference_in_changes_between_members_as_percent_of_their_mean_size": 6.6}}}]}